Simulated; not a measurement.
{"formula": "MgNbZn6", "space_group": "P4/mmm", "property": "Bader charges", "method": {"name": "r²SCAN, with Bader's analysis of the density", "program": "our DFT code", "known_error": "In our tests on over 100 crystals, our DFT code's and VASP's mean charges of an element differed by 0.01 e in the median, and by about 0.3 e at most, in perchlorates, where our DFT code's match a calculation with all the electrons."}, "notes": ["Sites are numbered by element in the order of the structure's list, and are given only where an element's atoms differ by 0.05 e or more.", "A Bader charge is not an oxidation state: in a salt it's usually smaller, and in an alloy it also counts how the atoms share the space.", "Our own script averages the atoms' charges, and gives any maximum of the density on a bond between two like atoms of a non-metal or metalloid to those atoms.", "Electrons between the atoms, as in an electride, count as an atom's unless the density has a maximum there."], "values": {"mean_charges_e": {"Mg": 1.59, "Nb": 0.77, "Zn": -0.39}, "charges_of_unlike_sites_e": {"Zn1": -0.64, "Zn2": -0.2, "Zn3": -0.38}, "mean_basin_volumes_Å3": {"Mg": 5.7, "Nb": 16.0, "Zn": 16.7}}, "structure": {"cell": {"a": 3.959, "c": 7.778}, "sites": [["Mg", "1a", 0, 0, 0], ["Nb", "1b", 0, 0, 0.5], ["Zn", "1c", 0.5, 0.5, 0], ["Zn", "1d", 0.5, 0.5, 0.5], ["Zn", "4i", 0, 0.5, 0.2529]], "relaxed_in": "r²SCAN", "starting_structure": "a calculated one from the Alexandria database"}, "ground_state": {"method": "r²SCAN", "program": "our DFT code", "energy_above_hull_meV_per_atom": 90, "magnetic_order": "none"}, "run_times": {"this_property": ["Our DFT code, r²SCAN single point with Bader charges (8 atoms, 810 k-points): 20 s on 4 vCPUs (Intel Xeon)."]}}